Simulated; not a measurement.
{"formula": "HfAuGa2", "space_group": "P4/mmm", "property": "optical response and colour of a metal", "method": {"name": "r²SCAN", "program": "dft", "known_error": "In our tests on 21 metals, its reflectance near 633 nm missed the measured one by 4 percentage points in the median, but by 19 to 28 in copper, TiN and AuAl₂, and in an earlier test by 38 in VN."}, "notes": ["The spectrum is that of independent particles, without local fields or spin–orbit coupling. The free electrons' damping isn't calculated, but taken as 0.1 eV. The transitions between bands are smeared by 0.1 eV, and their lifetimes, which would smooth peaks and dips, are left out.", "A reflectance is a flat surface's at normal incidence, and the colour is that of its mirror reflection in daylight. They and ε are means over polarisations. The film is free-standing and has that mean ε, and the sunlight is AM1.5G. The sphere is far smaller than the wavelength, and a value for a range is a mean over photon energy.", "r²SCAN puts the filled d bands of Au too high, so any transitions from them begin too low, in a true metal by some tenths of an eV.", "The lowest plasmon is taken as the first energy at which ε₁ rises through zero with an ε₂ under 2, or under 5 if that zero is sharp. The strongest peak of energy loss can lie far higher. Over 8 eV ε₁ often grazes zero, so the plasmon can be many eV wide, and another zero could have counted. Its energy hasn't been tested against measurement."], "structure": {"cell": {"a": 4.163, "c": 3.956}, "sites": [["Hf", "1a", 0, 0, 0], ["Au", "1c", 0.5, 0.5, 0], ["Ga", "2e", 0, 0.5, 0.5]], "relaxed_in": "r²SCAN", "starting_structure": "a calculated one from the Open Quantum Materials Database"}, "values": {"unscreened_plasma_energy_of_free_electrons_eV": 5.52, "least_unscreened_plasma_energy_over_polarisations_eV": 5.26, "polarisation_of_plasmon_and_onset": "along c", "lowest_plasmon_eV": 14.24, "interband_onset_eV": null, "reflectance_percent": {"450 nm": 54, "550 nm": 55, "633 nm": 54, "650 nm": 53}, "permittivity_at_633_nm": {"ε1": 2.9, "ε2": 23}, "interband_ε2": {"0.5 eV": 33, "0.75 eV": 32, "1 eV": 25, "1.25 eV": 22, "1.5 eV": 24, "2 eV": 22, "3 eV": 18, "5 eV": 9.7}, "colour_CIELAB": {"L*": 79, "a*": -1, "b*": 0, "C*": 1}, "sunlight_absorbed_by_an_opaque_piece_percent": 41, "daylight_through_a_10_nm_film_percent": 19, "width_of_hyperbolic_range_eV": 0.0, "absorption_of_a_small_sphere_in_water_um2_per_um3": {"400 to 700 nm": 12, "700 to 1350 nm": 5.7}, "mean_interband_ε2_from_800_to_2500_nm": 27}, "ground_state": {"method": "r²SCAN", "program": "dft", "energy_above_hull_meV_per_atom": 19, "magnetic_order": "none"}, "notes_on_the_results": {"notes": ["The free electrons' plasma energy is 5.52 eV (5.3 across c and 6.0 along c). The plasmon is given for light polarised along c, where the crystal conducts best. That polarisation's ε₁ first rises through zero at 1.30 eV, but with an ε₂ of 18 that is too damped to count as a plasmon. The lowest zero that is sharp, or has little loss, is the plasmon at 14.24 eV.", "For light polarised along c, the ε₂ of the transitions between bands is already over 1 at 0.3 eV, the lowest energy that is looked at, so no onset is given. A clear window, in which it stays under 1 just above the plasmon, is looked for only where the plasmon lies under 5 eV.", "At 633 nm, by axis, ε is −0.24 + 26i across c and 9.2 + 17i along c. Depending on the polarisation, it reflects 58% across c and 46% along c, a contrast of 12 points.", "The absorption of a small sphere of it in water has no strong, clear peak between 0.5 and 5 eV, but rises to 57 μm² per μm³ by 5 eV. The sphere's plasmon needs ε₁ near −3.5 and a small ε₂.", "From 1.85 eV to 3.07 eV, ε₁ is negative for one polarisation and positive for another, and that is the widest of several such stretches. But to count as hyperbolic it has to be larger in size than ε₂ in both, and no such range is 0.05 eV wide. Within that stretch it comes nearest at 2.78 eV, where ε is −2.3 + 21i across c and 2.1 + 19i along c."]}, "run_times": {"this_property": ["r²SCAN single point with independent-particle optics (4 atoms, 864 k-points, 63 bands, k·p interpolation between the k-points): 39 s on 4 vCPUs (AMD EPYC)."]}}